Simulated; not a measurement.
{"formula": "Hf2Ga3", "space_group": "Fdd2", "property": "plasma frequency and Fermi velocity", "method": {"name": "r²SCAN", "program": "The DFT code and BoltzTraP2 26.3.1", "known_error": "In our tests on 28 metals, its plasma frequencies missed the measured ones by 13% in the median and were mostly too high, most of all in the magnets Fe and FeSn, at 1.7 and 2.6 times the measured."}, "notes": ["BoltzTraP2 interpolated the bands from 205 irreducible k-points. The sums over the Fermi surface are at 300 K, without spin–orbit coupling. The plasma frequency is Drude's, unscreened. All electrons are taken to have one mean free path λ, which isn't calculated. Correlations that make electrons heavier are left out."], "values": {"plasma_frequency_eV": 3.53, "rms_fermi_velocity_1e5_m_per_s": 4.51, "resistivity_times_mean_free_path_1e-16_ohm_m2": 19.1, "lowest_plasma_frequency_eV": 2.88, "highest_plasma_frequency_eV": 4.31, "resistivity_times_mean_free_path_along_best_axis_1e-16_ohm_m2": 13.4, "resistivity_times_mean_free_path_along_worst_axis_1e-16_ohm_m2": 25.7}, "structure": {"cell": {"a": 9.363, "b": 13.62, "c": 5.449}, "sites": [["Hf", "16b", 0.0689, 0.1977, 0], ["Ga", "8a", 0, 0, 0.1327], ["Ga", "16b", 0.0699, 0.1155, 0.5102]], "relaxed_in": "r²SCAN", "starting_structure": "a measured one from the Crystallography Open Database"}, "ground_state": {"method": "r²SCAN", "program": "dft", "energy_above_hull_meV_per_atom": 0, "magnetic_order": "none"}, "notes_on_the_results": {"notes": ["The plasma frequency is 4.31 eV along c, 3.24 along a and 2.88 along b, with a root mean square of 3.53.", "The resistivity times λ is 13.4 × 10⁻¹⁶ Ω m² along c, 22.7 along a and 25.7 along b, with a harmonic mean of 19.1."]}, "run_times": {"this_property": ["r²SCAN single point with band energies, 3 runs (10 atoms, 240 k-points): from 13 s (bands at 88 k-points) to 24 s (bands at 205 k-points) on 16 vCPUs (AMD EPYC), summing to 56 s.", "BoltzTraP2, band interpolation and Boltzmann transport, 2 runs (10 atoms, 4 bands): 3 s (205 irreducible k-points) and 4 s (88 irreducible k-points) on 4 vCPUs (AMD EPYC).", "Together these used 15 vCPU-minutes."]}}